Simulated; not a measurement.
{"formula": "GdAsO", "space_group": "Imm2", "property": "band gap", "method": {"name": "HSE06, without phonons or spin–orbit coupling", "program": "dft", "known_error": "In our tests HSE06 left no gap in two magnets that are measured to have one of about 1 eV or more."}, "notes": ["The calculation keeps the crystal's symmetry, so it could miss a gap that needs orbitals or charges to order, or atoms to pair.", "The remaining notes are on the crystal's structure and ground state.", "Without a U, r²SCAN can turn an insulating oxide or halide with moments into a metal.", "r²SCAN can choose the wrong magnetic order in a metal."], "values": {"band_gap_eV": 0.0}, "structure": {"cell": {"a": 3.962, "b": 14.418, "c": 4.009}, "sites": [["Gd", "4d", 0, 0.1725, 0], ["As", "2a", 0, 0, 0.5035], ["As", "2b", 0, 0.5, 0.4092], ["O", "4d", 0, 0.249, 0.5007]], "relaxed_in": "r²SCAN", "starting_structure": "a guess, made by putting other elements into another crystal's structure, and relaxing or resizing it with learned potentials"}, "ground_state": {"method": "r²SCAN", "program": "dft", "energy_above_hull_meV_per_atom": 0, "band_gap_eV": 0.0, "magnetic_order": "antiferromagnetic"}, "run_times": {"this_property": ["HSE06 single point with band energies (12 atoms, 96 k-points, bands at 2 k-points, spin-polarised): 2.5 min on 16 vCPUs (Intel Xeon).", "HSE06 single point with band energies (12 atoms, 96 k-points, bands at 2 k-points, spin-polarised): 77 s on 32 vCPUs (Intel Xeon).", "PBEsol+U single point, 2 runs (12 atoms, 12 k-points, spin-polarised): 6 to 9 s each on 4 vCPUs (Intel Xeon).", "PBEsol+U search for the lowest filling of the orbitals (12 atoms, 12 k-points, spin-polarised, light settings): 50 s on 4 vCPUs (Intel Xeon).", "Together these used 85 vCPU-minutes."]}}